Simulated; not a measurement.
{"fragment": "CH2", "formula": "CH2", "face": "NiAl(110)", "about": "Part of a network of reactions for the thermal atomic layer deposition of NiAl on itself. The slab was cut from the crystal at rev-vdW-DF2's lattice (a = 2.881 Å), and is 6.2 Å thick, with its lowest 50% of atoms held and Al and Ni outermost. In rev-vdW-DF2 it had the lowest surface energy of 8 endings of 5 low-index faces that aren't polar, each in its smallest cell, at chemical potentials midway between those of the film's equilibria with its two neighbouring solids. In rev-vdW-DF2's tests of this slab with Cl, CO and an adatom, a finer k-mesh than the energies' moved an energy of adsorption by up to 0.02 eV (1.2%), a wider cell (where the site was the same) by 0.01 eV (1.1%), and more held layers by 0.04 eV (2.9%), where the percentages are of those energies' mean size.", "method": "Plane-wave PAW DFT. rev-vdW-DF2 made the structures and vibrations, from starts that learned potentials proposed, and r²SCAN+rVV10, optB88-vdW and RPBE are single points on those structures. optB88-vdW is close kin to rev-vdW-DF2, so their agreement shows little, and RPBE has no dispersion, so it binds large fragments too weakly. A star marks what is adsorbed. Each fragment is alone in its cell on a clean face, where a film that grows is crowded and rough. Energies are electronic, with no zero-point energy unless they say so. The slab is Al32Ni32, with its lowest 32 atoms held, in a cell of 0.94 nm² by 22.5 Å, with a dipole correction. Its k-mesh is 2×2 shifted for structures and 3×3 for energies, which are extrapolated from a Gaussian smearing of 0.2 eV. Each energy had a search for lower electronic states. rev-vdW-DF2's also tested for a magnet, and the other methods have spin only where it found one. Free molecules and solids were relaxed in rev-vdW-DF2 too, in cells and meshes of their own, and each method has one cutoff for them and the slab. Atoms count as bonded within 1.22 times the sum of their covalent radii plus 0.1 Å, and hollows of different stacking aren't told apart. Wavenumbers are with the slab held still, so by the reduced mass the stretch of a bond to one of its atoms is too low, by up to about half where that atom is much the lighter.", "search": "The learned potential PET-MAD relaxed 32 starts, which were made by docking it at random sites. It then tried 16 changes to the lowest. Another learned potential relaxed 48 more starts. DFT relaxed 4 of the proposed structures.", "known_errors": ["Against 9 binding energies of H, O and small molecules on Ru, Rh and Ir, derived from measurements, the mean absolute error was 0.33 eV (29% of the mean size) in rev-vdW-DF2, 0.49 (43%) in r²SCAN+rVV10, 0.33 (29%) in optB88-vdW and 0.29 (25%) in RPBE. In rev-vdW-DF2, all of them were too strong. RPBE's error is mostly that of NH₃ and two alkanes, which it binds too weakly or not at all. In rev-vdW-DF2, 7 differences between them of over 0.2 eV (0.61 on average) were 25% off, and 100% had the right sign. So rev-vdW-DF2 missed our pass mark (0.2 eV and 25%, with differences under 50% off and 85% right in sign). Trends between faces are barely tested. No measured case had a halogen, a precursor or a large ligand, or was on Mo or a compound.", "A random 75 early fragments were searched again, about three times as hard and from another seed. In rev-vdW-DF2 that found a state over 0.1 eV lower (3% of a mean formation energy) in 6 of them, by at most 0.8 eV. The larger ones among them had had about 50 to 65 starts on PET-MAD, where later ones have 112."], "formation_energy_eV": {"reaction": "CH4(g) → CH2* + H2(g)", "rev-vdW-DF2": 1.48, "r²SCAN+rVV10": 1.46, "optB88-vdW": 1.5, "RPBE": 1.96, "range": "0.50 eV, 31% of their mean size (0.04 eV without RPBE)", "signs": "agree"}, "in_rev-vdW-DF2": {"bonded": "C to 1 Al and 2 Ni", "bonds_to_the_slab_Å": {"C1–Al(s)": [1.98], "C1–Ni(s)": [2.03, 2.13]}, "own_bonds_Å": {"C1–H2": 1.14, "C1–H3": 1.1}, "bader_charge_e": -0.95, "bader_charges_e": {"C1": -1.01, "H2": -0.0, "H3": 0.06}, "work_function_eV": {"clean": 4.89, "with_it": 4.71}, "d_band_centre_of_the_bonded_atoms_when_clean_eV": -1.53, "largest_move_of_a_slab_atom_Å": 0.2, "wavenumbers_cm-1": "244 282 388 455 499 710 1333 2575 2980", "poses_and_their_eV_above_it_on_the_structures_mesh": [["C to 1 Al and 2 Ni", 0.0], ["C to 2 Al and 1 Ni", 0.01], ["C to 1 Al and 2 Ni; H to 1 Al", 0.02]], "structure_Å": "C1 0.00 0.00 1.29; H2 -0.89 -0.59 1.70; H3 0.29 0.61 2.16; Al(s) 1.28 -0.96 0.12; Ni(s) -1.41 -0.79 -0.10; Ni(s) 0.16 1.46 -0.11"}, "run_times": ["a search for a fragment's poses with the learned potential PET-MAD (67 atoms): 92 s on 16 vCPUs (AMD EPYC).", "relaxations with a learned potential, and not DFT (67 atoms): 6 s on one shared H100.", "rev-vdW-DF2 relaxation of a slab, 5 runs (64 to 67 atoms): 23 to 57 s each on 16 vCPUs (AMD EPYC).", "rev-vdW-DF2 single point on a slab, with a search for lower electronic states, 4 runs (64 to 67 atoms): 11 to 156 s each on 16 vCPUs (AMD EPYC).", "r²SCAN+rVV10 single point on a slab, with a search for lower electronic states, 2 runs (64 to 67 atoms): 69 to 71 s each on 16 vCPUs (AMD EPYC).", "optB88-vdW single point on a slab, with a search for lower electronic states, 2 runs (64 to 67 atoms): 18 to 26 s each on 16 vCPUs (AMD EPYC).", "RPBE single point on a slab, with a search for lower electronic states, 2 runs (64 to 67 atoms): 17 to 26 s each on 16 vCPUs (AMD EPYC).", "rev-vdW-DF2 force constants of an adsorbate by finite differences in the DFT code (67 atoms): 147 s on 16 vCPUs (AMD EPYC)."]}